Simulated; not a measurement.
{"formula": "Sr(AsF6)2", "space_group": "I-42d", "property": "large polarons", "method": {"name": "r²SCAN, by Fröhlich's model and Feynman's solution of it, from the band masses, the Born charges and the vibrations at Γ", "program": "dft", "known_error": "In our tests on six simple semiconductors and halides, the electrons' coupling lay within 20% of the value that follows from measurements in five (listed by Devreese, arXiv:cond-mat/0004497) and was half of it in CuCl (whose measured phonon we took from memory), and holes, edges of d or f bands and compounds of Pb, Bi or Po weren't tested."}, "notes": ["Spin–orbit coupling is left out. Where an edge is made of the levels of As, other than s levels, it can change that carrier's mass severalfold, and the other values change with the mass.", "Masses are in electron masses, at the polar phonons' energy from each band edge, and α is the Fröhlich coupling. The model leaves out short-range forces, which can trap a carrier whatever its α.", "Here k is in the reciprocal vectors of the cell that is given.", "The remaining notes are on the crystal's structure and ground state.", "The gap of a halide in r²SCAN is typically 25 to 35% too narrow, by our tests."], "caution": "Some of these results are doubtful; see the notes after them.", "structure": {"cell": {"a": 7.994, "c": 16.248}, "sites": [["Sr", "4a", 0, 0, 0], ["As", "8c", 0, 0, 0.2202], ["F", "16e", 0.0506, 0.1398, 0.8601], ["F", "16e", 0.0553, 0.1456, 0.7087], ["F", "16e", 0.0756, 0.2075, 0.2169]], "relaxed_in": "r²SCAN", "starting_structure": "a guess, made by putting other elements into another crystal's structure, and relaxing or resizing it with learned potentials"}, "values": {"electron_frohlich_coupling": null, "electron_polaron_binding_meV": null, "electron_polaron_mass_m_e": null, "hole_frohlich_coupling": null, "hole_polaron_binding_meV": null, "hole_polaron_mass_m_e": null, "mean_longitudinal_polar_phonon_meV": null}, "ground_state": {"method": "r²SCAN", "program": "dft", "energy_above_hull_meV_per_atom": 0, "magnetic_order": "none"}, "notes_on_the_results": {"notes": ["A polar vibration is so soft that the coupling depends on small errors in the forces. The lowest polar one lies at 16 cm⁻¹, and its kinetic energy is 64% F and 34% As. Adding (2.5 meV)² to the square of each vibration's energy changes the coupling by more than our limit of 8%.", "ε∞ is 1.76 and ε₀ is too large to be sure of, and 1/ε∞ − 1/ε₀, as a mean over directions, is 0.346. The longitudinal polar modes that screen most lie between 2 and 94 meV. One mean stands for them only roughly. Of all this, only ε∞ counts as a value.", "Electrons, at Γ: the conductivity mass is 1.1, and α uses ⟨√m⟩² = 1.1. Summed over the polar modes, α is 11.18, and with a mean phonon of 21 meV the length √(ħ/2mω) is 12.8 Å. The polaron is bound by 343 meV, and its mass is 210. The polaron's binding and mass are unsure, since so strongly coupled a carrier may well trap itself and hop, which a large polaron's model doesn't describe. None of these numbers for the electrons counts as a value, since they rest on that soft vibration.", "Holes, at the zone-boundary point k = (0.5, 0, 0.5): their bands are flat in some direction, so they have no mass, and the model doesn't apply.", "The lowest vibration at Γ, at 16 cm⁻¹, is too near zero to tell whether the crystal would distort.", "The stiffness against its softest strain is too small, or too uncertain, to tell whether the structure is mechanically stable."]}, "run_times": {"this_property": ["r²SCAN DFPT Γ-point phonons, permittivity and Born charges with their ground state (30 atoms, 16 k-points): 17 min on 16 vCPUs (Intel Xeon).", "r²SCAN single point with band energies, 2 runs (30 atoms, 16 k-points): 20 s (bands at 49 k-points) and 53 s (bands at 105 k-points) on 16 vCPUs.", "Together these used 4.7 vCPU-hours."]}}